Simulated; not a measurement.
{"formula": "Hf4NbN4", "space_group": "I4/m", "property": "relaxed structure and formation energy", "method": {"name": "r²SCAN", "program": "dft", "known_error": "On compounds other than oxides and halides in our tests, it missed measured formation enthalpies by 0.06 eV per atom and volumes by 1.6% on average. Its competing phases and elements may have used any of our builds. Put on one zero, their energies agreed within 0.13 meV per atom in nine of ten, but about one magnetic run in fifty ended in another state."}, "notes": ["A learned potential took the relaxation's first steps, and DFT finished it. No distortion of lower symmetry was looked for, except any that an order of spins or orbitals brings, so the crystal may be unstable against one.", "The values with spin–orbit coupling rest on a further run, with no atom moved. All the others leave it out.", "The hull is built from a list of measured and predicted phases of these elements, in the same method. Most of those were relaxed by a learned potential and then loosely by DFT, which in a few left the potential's cell as it was.", "In our tests the cohesive energies of 22 transition metals missed by 0.4 eV per atom on average, and a compound carries its elements' errors in proportion.", "The states at the Fermi level are averaged over about 0.1 eV.", "The formation energy is relative to hcp Hf, bcc Nb and N₂ molecules.", "Our list of phases has no other structure of this formula, so none was compared."], "values": {"formation_energy_eV_per_atom": -1.655, "energy_above_hull_meV_per_atom": 49, "cohesive_energy_eV_per_atom": 7.33, "band_gap_eV": 0.0, "states_at_fermi_level_per_eV_per_atom": 0.31, "unenhanced_sommerfeld_coefficient_mJ_per_K2_per_mol_of_atoms": 0.73, "density_g_per_cm3": 12.67, "volume_Å3_per_atom": 12.56, "magnetic_order": "none", "formation_energy_with_spin_orbit_eV_per_atom": -1.653, "band_gap_with_spin_orbit_eV": 0.0, "states_at_fermi_level_with_spin_orbit_per_eV_per_atom": 0.31, "dimensions_of_bonding": 3, "is_polar": false, "nearest_neighbours_Å": {"Hf–N": 2.21, "Nb–N": 2.26}, "neighbours": {"Hf": "5 N (2 at 2.21, 1 at 2.23 and 2 at 2.28 Å), 3 Nb (1 at 3.14 and 2 at 3.19 Å) and 9 Hf (1 at 3.16, 4 at 3.17 and 4 at 3.19 Å)", "Nb": "4 N at 2.26 Å and 12 Hf (4 at 3.14 and 8 at 3.19 Å)", "N": "5 Hf (2 at 2.21, 1 at 2.23 and 2 at 2.28 Å) and 1 Nb at 2.26 Å"}, "lowest_mixture_of_other_formulas": [{"formula": "HfN", "space_group": "P6_3/mmc", "share_of_atoms": 0.889, "formation_energy_eV_per_atom": -1.918, "structure_is_from": "OQMD"}, {"formula": "Nb", "share_of_atoms": 0.111}], "energy_above_that_mixture_meV_per_atom": 49}, "structure": {"cell": {"a": 7.05, "c": 4.551}, "sites": [["Hf", "8h", 0.1993, 0.398, 0], ["Nb", "2a", 0, 0, 0], ["N", "8h", 0.0992, 0.6959, 0]], "relaxed_in": "r²SCAN", "before_relaxation": {"source": "a calculated one from the Alexandria database", "space_group": "I4/m", "cell": {"a": 7.079, "c": 4.565}, "sites": [["Hf", "8h", 0.1974, 0.3965, 0], ["Nb", "2a", 0, 0, 0], ["N", "8h", 0.1001, 0.6955, 0]]}}, "notes_on_the_results": {"notes": ["Through its 5 N, Hf shares edges with 7 Hf and 1 Nb, and corners with 6 Hf (Hf–N–Hf 91 to 178°) and 3 Nb. Through its 4 N, Nb shares edges with 4 Hf, and corners with 12 Hf.", "The HfN in the mixture lies 39 meV per atom below a measured form, which is in space group Fm-3m (COD 1539063).", "The relaxed crystal is itself among the listed phases, one from Alexandria.", "No lower state came from starting with parallel or opposed spins."]}, "run_times": {"relaxation_and_ground_state": ["The learned potential PET-MAD, first guess at the structure, which DFT may not use (9 atoms): 12 s on 4 vCPUs (Intel Xeon).", "r²SCAN single point, 8 runs: from 6 s (9 atoms, 320 k-points, light settings) to 49 s (9 atoms, 320 k-points, spin-polarised, light settings) on 4 vCPUs, summing to 2.5 min.", "r²SCAN single point (18 atoms, 180 k-points, spin-polarised, light settings): 3 s on one H100 GPU.", "r²SCAN single point (18 atoms, 160 k-points, spin-polarised, light settings): 12 s on 16 vCPUs (AMD EPYC).", "r²SCAN relaxation (9 atoms, 320 k-points, 5 steps): 10 s on 4 vCPUs (Intel Xeon 6975P-C).", "r²SCAN single point with band energies (9 atoms, 384 k-points, bands at 282 k-points): 40 s on 4 vCPUs (Intel Xeon Platinum 8175M).", "r²SCAN single point with density of states (9 atoms, 192 k-points, 1,536-point k-mesh for the density of states): 8 s on 16 vCPUs (AMD EPYC).", "r²SCAN+SOC single point with density of states (9 atoms, 192 k-points, 1,536-point k-mesh for the density of states): 17 s on 16 vCPUs (AMD EPYC).", "Together these used 24 vCPU-minutes and 3 s of an H100."]}}